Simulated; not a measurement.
{"series": "Ions by the loss of allyl from M(allyl)(CO)3, in the gas", "what_changes": "the central atom, M", "about": "These values are gathered from the members' own records, and the series may have further members that aren't given here. A pair of members is compared in the methods that have both. The methods disagree on it if two put it in opposite orders, each by more than any stated margin, and it's otherwise too close to tell if one is within that margin. Signs are counted likewise. A percentage is null where the mean size is within the margin. Agreement between methods doesn't show that they're right.", "quantities": [{"quantity": "the threshold at 0 K of dissociative attachment, with the electron on what is lost, in eV", "methods_and_checks": ["A threshold is the least energy that an electron has to bring for the parts at rest, with no barrier or resonance calculated, and a negative one means that the step gives out energy. Single points in PySCF, in a triple-zeta basis with diffuse functions (quadruple zeta for CCSD(T)), on ωB97X-D3(BJ) structures, with a shared spin–orbit shift and, unless the value is vertical, zero-point energy. A member may never have been made. Each ion has the lowest form that any start reached. Other isomers weren't searched for, and may lie lower. Thresholds of attachment aren't checked against measurements."], "members": [{"member": "e⁻ + Ru(allyl)(CO)3 → Ru(CO)3 + allyl⁻", "ωB97M-V": 2.21, "PBE0-D3(BJ)": 2.18, "r²SCAN-D4": 2.19, "B2GP-PLYP-D3(BJ)": 2.2}, {"member": "e⁻ + Co(allyl)(CO)3 → Co(CO)3 + allyl⁻", "note": "The double hybrid lies 1.67 eV outside the other functionals' range for this value. Either side may be wrong, as where one determinant describes a species badly. In the reference determinant of B2GP-PLYP-D3(BJ), Co(CO)3 is a mixture of spins (⟨S²⟩ is 1.42, against 0.75 for a pure doublet), which makes B2GP-PLYP-D3(BJ) less sure.", "ωB97M-V": 1.63, "PBE0-D3(BJ)": 1.66, "r²SCAN-D4": 2.06, "B2GP-PLYP-D3(BJ)": 3.73}, {"member": "e⁻ + Rh(allyl)(CO)3 → Rh(CO)3 + allyl⁻", "ωB97M-V": 1.82, "PBE0-D3(BJ)": 1.81, "r²SCAN-D4": 1.86, "B2GP-PLYP-D3(BJ)": 2.18}, {"member": "e⁻ + Ir(allyl)(CO)3 → Ir(CO)3 + allyl⁻", "ωB97M-V": 2.42, "PBE0-D3(BJ)": 2.39, "r²SCAN-D4": 2.29, "B2GP-PLYP-D3(BJ)": 2.59}], "agreement": {"margin": 0.05, "all methods": {"on_each_member's_sign": {"agree": 4, "disagree": 0}, "on_each_pair's_order": {"agree": 2, "disagree": 3, "too_close_to_tell": 1}}, "PBE0-D3(BJ) against ωB97M-V": {"on_each_member's_sign": {"agree": 4, "disagree": 0}, "on_each_pair's_order": {"agree": 6, "disagree": 0}, "mean_difference": -0.01, "mean_absolute_difference_as_percent_of_the_mean_size": 1.2, "mean_absolute_difference_in_changes_between_members_as_percent_of_their_mean_size": 7.2}, "r²SCAN-D4 against ωB97M-V": {"on_each_member's_sign": {"agree": 4, "disagree": 0}, "on_each_pair's_order": {"agree": 5, "disagree": 1}, "mean_difference": 0.08, "mean_absolute_difference_as_percent_of_the_mean_size": 7.7, "mean_absolute_difference_in_changes_between_members_as_percent_of_their_mean_size": 63.0}, "B2GP-PLYP-D3(BJ) against ωB97M-V": {"on_each_member's_sign": {"agree": 4, "disagree": 0}, "on_each_pair's_order": {"agree": 2, "disagree": 3, "too_close_to_tell": 1}, "mean_difference": 0.655, "mean_absolute_difference_as_percent_of_the_mean_size": 32.7, "mean_absolute_difference_in_changes_between_members_as_percent_of_their_mean_size": 236.2}}}, {"quantity": "the threshold at 0 K of dissociative ionisation, in eV", "methods_and_checks": ["A threshold is the least energy that an electron has to bring for the parts at rest, with no barrier or resonance calculated, and a negative one means that the step gives out energy. Single points in PySCF, in a triple-zeta basis with diffuse functions (quadruple zeta for CCSD(T)), on ωB97X-D3(BJ) structures, with a shared spin–orbit shift and, unless the value is vertical, zero-point energy. A member may never have been made. Each ion has the lowest form that any start reached. Other isomers weren't searched for, and may lie lower. The check that follows covers only the members that are marked as within it. On 16 measured thresholds of dissociative ionisation (of halomethanes, three hydrides and three carbonyls), ωB97M-V is off by a mean of 0.25 eV (2.1%), which passes the limit of 3% that was set beforehand, as do its trends."], "members": [{"member": "e⁻ + Ru(allyl)(CO)3 → Ru(CO)3⁺ + allyl + 2 e⁻", "ωB97M-V": 9.85, "PBE0-D3(BJ)": 10.05, "r²SCAN-D4": 10.21, "B2GP-PLYP-D3(BJ)": 10.46}, {"member": "e⁻ + Co(allyl)(CO)3 → Co(CO)3⁺ + allyl + 2 e⁻", "note": "ωB97M-V lies 0.30 eV outside the other functionals' range for this value, so the main value is unsure. In smaller compounds of transition metals where it did so, CCSD(T) usually lay towards the others. The double hybrid lies 0.98 eV outside the other functionals' range for this value. Either side may be wrong, as where one determinant describes a species badly.", "ωB97M-V": 8.97, "PBE0-D3(BJ)": 9.28, "r²SCAN-D4": 10.21, "B2GP-PLYP-D3(BJ)": 11.19}, {"member": "e⁻ + Rh(allyl)(CO)3 → Rh(CO)3⁺ + allyl + 2 e⁻", "ωB97M-V": 9.58, "PBE0-D3(BJ)": 9.72, "r²SCAN-D4": 9.92, "B2GP-PLYP-D3(BJ)": 10.27}, {"member": "e⁻ + Ir(allyl)(CO)3 → Ir(CO)3⁺ + allyl + 2 e⁻", "ωB97M-V": 10.44, "PBE0-D3(BJ)": 10.56, "r²SCAN-D4": 10.58, "B2GP-PLYP-D3(BJ)": 10.8}], "agreement": {"margin": 0.05, "all methods": {"on_each_member's_sign": {"agree": 4, "disagree": 0}, "on_each_pair's_order": {"agree": 3, "disagree": 3}}, "PBE0-D3(BJ) against ωB97M-V": {"on_each_member's_sign": {"agree": 4, "disagree": 0}, "on_each_pair's_order": {"agree": 6, "disagree": 0}, "mean_difference": 0.193, "mean_absolute_difference_as_percent_of_the_mean_size": 2.0, "mean_absolute_difference_in_changes_between_members_as_percent_of_their_mean_size": 13.5}, "r²SCAN-D4 against ωB97M-V": {"on_each_member's_sign": {"agree": 4, "disagree": 0}, "on_each_pair's_order": {"agree": 4, "disagree": 1, "too_close_to_tell": 1}, "mean_difference": 0.52, "mean_absolute_difference_as_percent_of_the_mean_size": 5.4, "mean_absolute_difference_in_changes_between_members_as_percent_of_their_mean_size": 70.9}, "B2GP-PLYP-D3(BJ) against ωB97M-V": {"on_each_member's_sign": {"agree": 4, "disagree": 0}, "on_each_pair's_order": {"agree": 3, "disagree": 3}, "mean_difference": 0.97, "mean_absolute_difference_as_percent_of_the_mean_size": 10.0, "mean_absolute_difference_in_changes_between_members_as_percent_of_their_mean_size": 120.9}}}, {"quantity": "the threshold at 0 K of dissociative attachment, with the electron on what remains, in eV", "methods_and_checks": ["A threshold is the least energy that an electron has to bring for the parts at rest, with no barrier or resonance calculated, and a negative one means that the step gives out energy. Single points in PySCF, in a triple-zeta basis with diffuse functions (quadruple zeta for CCSD(T)), on ωB97X-D3(BJ) structures, with a shared spin–orbit shift and, unless the value is vertical, zero-point energy. A member may never have been made. Each ion has the lowest form that any start reached. Other isomers weren't searched for, and may lie lower. Thresholds of attachment aren't checked against measurements."], "members": [{"member": "e⁻ + Ru(allyl)(CO)3 → Ru(CO)3⁻ + allyl", "note": "ωB97M-V lies 0.35 eV outside the other functionals' range for this value, so the main value is unsure. In smaller compounds of transition metals where it did so, CCSD(T) usually lay towards the others.", "ωB97M-V": 1.11, "PBE0-D3(BJ)": 0.76, "r²SCAN-D4": 0.52, "B2GP-PLYP-D3(BJ)": 0.68}, {"member": "e⁻ + Co(allyl)(CO)3 → Co(CO)3⁻ + allyl", "note": "ωB97M-V lies 0.31 eV outside the other functionals' range for this value, so the main value is unsure. In smaller compounds of transition metals where it did so, CCSD(T) usually lay towards the others. The double hybrid lies 1.06 eV outside the other functionals' range for this value. Either side may be wrong, as where one determinant describes a species badly.", "ωB97M-V": 0.84, "PBE0-D3(BJ)": 0.53, "r²SCAN-D4": 0.28, "B2GP-PLYP-D3(BJ)": -0.78}, {"member": "e⁻ + Rh(allyl)(CO)3 → Rh(CO)3⁻ + allyl", "ωB97M-V": 0.15, "PBE0-D3(BJ)": -0.11, "r²SCAN-D4": -0.33, "B2GP-PLYP-D3(BJ)": -0.05}, {"member": "e⁻ + Ir(allyl)(CO)3 → Ir(CO)3⁻ + allyl", "ωB97M-V": 0.47, "PBE0-D3(BJ)": 0.2, "r²SCAN-D4": -0.09, "B2GP-PLYP-D3(BJ)": 0.28}], "agreement": {"margin": 0.05, "all methods": {"on_each_member's_sign": {"agree": 1, "disagree": 3}, "on_each_pair's_order": {"agree": 4, "disagree": 2}}, "PBE0-D3(BJ) against ωB97M-V": {"on_each_member's_sign": {"agree": 3, "disagree": 1}, "on_each_pair's_order": {"agree": 6, "disagree": 0}, "mean_difference": -0.297, "mean_absolute_difference_as_percent_of_the_mean_size": 46.3, "mean_absolute_difference_in_changes_between_members_as_percent_of_their_mean_size": 9.5}, "r²SCAN-D4 against ωB97M-V": {"on_each_member's_sign": {"agree": 2, "disagree": 2}, "on_each_pair's_order": {"agree": 6, "disagree": 0}, "mean_difference": -0.547, "mean_absolute_difference_as_percent_of_the_mean_size": 85.2, "mean_absolute_difference_in_changes_between_members_as_percent_of_their_mean_size": 10.2}, "B2GP-PLYP-D3(BJ) against ωB97M-V": {"on_each_member's_sign": {"agree": 2, "disagree": 1, "too_close_to_tell": 1}, "on_each_pair's_order": {"agree": 4, "disagree": 2}, "mean_difference": -0.61, "mean_absolute_difference_as_percent_of_the_mean_size": 94.9, "mean_absolute_difference_in_changes_between_members_as_percent_of_their_mean_size": 139.1}}}]}